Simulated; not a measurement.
{"formula": "SrAu2F8", "space_group": "I-4", "property": "phonon spectrum", "method": {"name": "harmonic phonons by finite displacements in r²SCAN", "program": "The DFT code for the forces and phonopy 4.13 for the dynamical matrices, with our own scripts for the force constants, their interpolation and the sums", "known_error": "In our tests of r²SCAN on insulators without moments, the highest optical frequency at Γ, without any longitudinal shift, was typically 1.3% from the measured one (91 crystals) and the entropy at 298 K 1.2% (62), with nine in ten within about 6 and 4%, but one soft polar mode was 30% too low. Those tests had phonopy's usual interpolation, and not this one, which hasn't been tested against measurement. It's least sure for the softest sound waves, which it can make too stiff or too soft, and so for the displacements, above all in layers, chains or molecules."}, "notes": ["The force constants are from frozen waves at 4 distinct wavevectors, on a superlattice that is at least 14 Å across.", "The LO–TO splitting is from Born charges and ε∞ found by perturbation theory with r²SCAN.", "The optical frequencies at Γ are without the shift of the longitudinal modes.", "The sums over the modes are given whether or not the crystal survives to each temperature, and leave out anharmonicity and thermal expansion.", "An instability between the calculated wavevectors could be missed, as could a weak one to a uniform strain.", "The Debye temperature is that of a Debye spectrum with the same mean frequency, and can lie far from the usual one, which rests on the sound waves.", "Wavevectors q are in the reciprocal axes of the conventional cell. After ≡ comes the shortest equivalent one.", "The values leave out spin–orbit coupling.", "The remaining notes are on the crystal's structure and ground state.", "In our tests on compounds of Rh, Ir, Pd, Pt or Au with oxygen or a halogen, the gap in r²SCAN was typically 30 to 50% narrower than HSE06's, which may itself be too wide.", "With spin–orbit coupling a gap in r²SCAN is usually too narrow, so it needn't be nearer the real one than the gap without."], "caution": "The crystal's structure or ground state is in some doubt; see the notes after the results.", "structure": {"cell": {"a": 9.549, "c": 7.326}, "sites": [["Sr", "2a", 0, 0, 0], ["Sr", "2c", 0, 0.5, 0.25], ["Au", "8g", 0.1651, 0.225, 0.6226], ["F", "8g", 0.0142, 0.8347, 0.7173], ["F", "8g", 0.0509, 0.7604, 0.2828], ["F", "8g", 0.1005, 0.5904, 0.9618], ["F", "8g", 0.1532, 0.2247, 0.0252]], "relaxed_in": "r²SCAN", "starting_structure": "a calculated one from the Open Quantum Materials Database"}, "values": {"has_imaginary_modes": false, "highest_frequency_cm-1": 654, "optical_frequencies_at_gamma_cm-1": [37, 44, 44, 54, 62, 64, 71, 71, 84, 84, 84, 84, 105, 105, 113, 113, 122, 122, 128, 130, 134, 134, 145, 154, 154, 154, 184, 210, 210, 223, 224, 231, 233, 236, 236, 240, 253, 253, 253, 264, 264, 266, 267, 279, 279, 281, 286, 554, 554, 556, 557, 573, 576, 576, 577, 584, 587, 587, 594, 609, 609, 623, 628], "highest_longitudinal_frequency_at_gamma_cm-1": 641, "frequencies_at_zone_boundary_cm-1": {"q = (1/2, 1/2, 0)": [23, 25, 32, 39, 52, 56, 57, 60, 62, 65, 69, 73, 78, 86, 91, 97, 97, 106, 112, 119, 125, 130, 136, 141, 147, 150, 157, 160, 170, 173, 214, 216, 219, 222, 229, 231, 236, 237, 244, 248, 257, 257, 260, 263, 266, 268, 280, 282, 283, 285, 553, 554, 554, 558, 575, 576, 579, 580, 584, 587, 595, 597, 605, 623, 624, 649], "q = (1/2, 0, 1/2)": [26, 30, 35, 42, 47, 48, 55, 60, 63, 65, 69, 77, 79, 84, 89, 94, 97, 108, 113, 122, 126, 129, 134, 137, 144, 151, 155, 161, 165, 177, 213, 217, 218, 224, 229, 234, 237, 242, 245, 250, 252, 257, 261, 264, 266, 270, 277, 281, 284, 290, 552, 553, 557, 558, 573, 576, 580, 583, 584, 588, 590, 598, 606, 611, 626, 642], "q = (0, 0, 1) ≡ (1, 0, 0)": [27, 36, 36, 42, 42, 52, 60, 64, 64, 64, 66, 73, 75, 75, 80, 92, 103, 103, 116, 122, 133, 133, 146, 148, 148, 150, 152, 169, 169, 174, 202, 216, 216, 226, 230, 230, 239, 244, 247, 247, 254, 257, 261, 261, 263, 268, 278, 278, 287, 288, 553, 554, 554, 557, 572, 572, 579, 580, 586, 586, 592, 603, 606, 606, 633, 654]}, "dispersion_cm-1": {"(ζ, 0, 0)": {"ζ = 0": [0, 0, 0, 37, 44, 44, 54, 62, 64, 71, 72, 84, 84, 84, 86, 105, 113, 113, 113, 122, 123, 128, 130, 134, 135, 145, 154, 154, 169, 184, 210, 211, 223, 224, 231, 233, 236, 237, 240, 253, 253, 259, 264, 265, 265, 267, 279, 281, 281, 286, 554, 555, 556, 557, 573, 576, 577, 583, 584, 587, 594, 600, 609, 623, 628, 641], "ζ = 1/2*": [20, 24, 36, 41, 46, 47, 53, 61, 64, 68, 70, 74, 78, 87, 91, 95, 100, 104, 117, 121, 127, 130, 134, 141, 147, 150, 157, 160, 166, 178, 209, 215, 220, 224, 228, 231, 234, 240, 244, 251, 256, 258, 260, 263, 264, 268, 278, 280, 285, 286, 552, 553, 556, 558, 573, 576, 578, 581, 583, 590, 592, 599, 607, 618, 629, 648], "ζ = 1": [27, 36, 36, 42, 42, 52, 60, 64, 64, 64, 66, 73, 75, 75, 80, 92, 103, 103, 116, 122, 133, 133, 146, 148, 148, 150, 152, 169, 169, 174, 202, 216, 216, 226, 230, 230, 239, 244, 247, 247, 254, 257, 261, 261, 263, 268, 278, 278, 287, 288, 553, 554, 554, 557, 572, 572, 579, 580, 586, 586, 592, 603, 606, 606, 633, 654]}, "(ζ, ζ, 0)": {"ζ = 0": [0, 0, 0, 37, 44, 44, 54, 62, 64, 71, 72, 84, 84, 84, 86, 105, 113, 113, 113, 122, 123, 128, 130, 134, 135, 145, 154, 154, 169, 184, 210, 211, 223, 224, 231, 233, 236, 237, 240, 253, 253, 259, 264, 265, 265, 267, 279, 281, 281, 286, 554, 555, 556, 557, 573, 576, 577, 583, 584, 587, 594, 600, 609, 623, 628, 641], "ζ = 1/4*": [14, 15, 30, 35, 44, 51, 55, 58, 61, 71, 74, 78, 81, 87, 94, 101, 103, 107, 108, 120, 123, 128, 134, 139, 148, 150, 151, 156, 166, 180, 211, 214, 223, 224, 229, 231, 235, 237, 242, 251, 255, 260, 261, 264, 265, 268, 279, 281, 282, 286, 553, 554, 555, 557, 574, 576, 578, 582, 583, 588, 593, 598, 609, 621, 626, 645], "ζ = 1/2": [23, 25, 32, 39, 52, 56, 57, 60, 62, 65, 69, 73, 78, 86, 91, 97, 97, 106, 112, 119, 125, 130, 136, 141, 147, 150, 157, 160, 170, 173, 214, 216, 219, 222, 229, 231, 236, 237, 244, 248, 257, 257, 260, 263, 266, 268, 280, 282, 283, 285, 553, 554, 554, 558, 575, 576, 579, 580, 584, 587, 595, 597, 605, 623, 624, 649]}, "(0, 0, ζ)": {"ζ = 0": [0, 0, 0, 42, 44, 44, 54, 62, 64, 71, 71, 84, 84, 84, 88, 105, 105, 113, 114, 122, 122, 130, 134, 134, 137, 145, 154, 154, 158, 184, 210, 210, 223, 225, 233, 233, 236, 236, 253, 253, 253, 263, 264, 264, 267, 279, 279, 280, 284, 286, 554, 554, 556, 557, 574, 576, 576, 577, 584, 587, 587, 602, 609, 609, 628, 633], "ζ = 1/2*": [27, 27, 42, 46, 49, 49, 55, 57, 58, 58, 68, 74, 81, 81, 91, 94, 107, 107, 112, 120, 125, 125, 138, 138, 147, 149, 161, 162, 162, 171, 216, 216, 216, 227, 231, 234, 234, 244, 248, 248, 253, 259, 261, 261, 267, 272, 280, 280, 283, 291, 553, 553, 554, 557, 574, 575, 575, 581, 588, 588, 588, 601, 607, 607, 624, 643], "ζ = 1": [27, 36, 36, 42, 42, 52, 60, 64, 64, 64, 66, 73, 75, 75, 80, 92, 103, 103, 116, 122, 133, 133, 146, 148, 148, 150, 152, 169, 169, 174, 202, 216, 216, 226, 230, 230, 239, 244, 247, 247, 254, 257, 261, 261, 263, 268, 278, 278, 287, 288, 553, 554, 554, 557, 572, 572, 579, 580, 586, 586, 592, 603, 606, 606, 633, 654]}}, "density_of_states": {"bin_width_cm-1": 40, "percent_of_modes": [5, 14, 10, 12, 4, 11, 15, 4, 0, 0, 0, 0, 0, 6, 12, 5, 1]}, "mean_frequency_cm-1": 262, "mean_frequency_by_element_cm-1": {"Sr": 121, "Au": 144, "F": 309}, "debye_temperature_of_the_mean_frequency_K": 502, "widest_gap_cm-1": 260, "branch_groups": [{"branches": 30, "range_cm-1": [0, 184], "kinetic_energy_percent": {"F": 50, "Au": 31, "Sr": 19}}, {"branches": 20, "range_cm-1": [202, 291], "kinetic_energy_percent": {"F": 92}}, {"branches": 4, "range_cm-1": [551, 558], "kinetic_energy_percent": {"F": 99}}, {"branches": 12, "range_cm-1": [572, 654], "kinetic_energy_percent": {"F": 89, "Au": 11}}], "zero_point_energy_meV_per_atom": 48.7, "vibrational_free_energy_meV_per_atom": {"50 K": 48, "100 K": 44, "200 K": 26, "298 K": 0, "600 K": -121, "1000 K": -337}, "vibrational_entropy_J_per_K_mol_atoms": {"50 K": 4.6, "100 K": 11.2, "200 K": 21.9, "298 K": 29.8, "600 K": 45.6, "1000 K": 57.9}, "isochoric_heat_capacity_J_per_K_mol_atoms": {"50 K": 6.7, "100 K": 12.4, "200 K": 18.3, "298 K": 21.0, "600 K": 23.8, "1000 K": 24.5}, "isochoric_specific_heat_at_298_K_J_per_g_K": 0.365, "mean_on_site_force_constant_N_per_m": {"Sr": 90, "Au": 586, "F": 149}, "rms_displacement_along_one_axis_at_298_K_Å": {"Sr": 0.134, "Au": 0.127, "F": 0.173}, "rms_displacement_along_one_axis_at_0_K_Å": {"Sr": 0.046, "Au": 0.037, "F": 0.072}, "rms_displacement_by_axis_at_298_K_Å": {"Sr": {"c": 0.145, "perpendicular to c": 0.128}, "Au": {"c": 0.125, "perpendicular to c": 0.128}, "F": {"c": 0.182, "perpendicular to c": 0.168}}}, "ground_state": {"method": "r²SCAN", "program": "dft", "energy_above_hull_meV_per_atom": 0, "magnetic_order": "none"}, "notes_on_the_results": {"notes": ["For the interpolation, each force constant, apart from the dipoles' part, which is summed by Ewald's method, is shared among its pair's periodic images, with weights that fall as the seventh power of their distance, and the shares are then adjusted to meet Born and Huang's conditions of rotational invariance and zero stress. That leaves the modes at the superlattice's own wavevectors as they were calculated.", "The zone's boundary is listed only where a wave doubles the cell. The softest mode there has 54% of its kinetic energy on Au, 29% on F and 17% on Sr. F moves furthest.", "The dispersion's lines are in the reciprocal axes of the conventional cell, and run from Γ up to the wave that doubles the primitive cell. A point with * is interpolated, which is least sure for the lowest branches, and can make a real mode imaginary, or an imaginary one real. At ζ = 0 the longitudinal modes have their shift for that direction.", "The remaining notes are on the crystal's structure and ground state.", "Learned potentials relaxed some other structures of this formula and put them higher, and DFT didn't calculate them, so one may still be lower."]}, "run_times": {"this_property": ["r²SCAN single point (22 atoms, 4×4×4 k-mesh): 29 s on 4 vCPUs (Intel Xeon).", "r²SCAN single point, 150 runs: from 7 s (22 atoms, 4×4×4 k-mesh) to 63 s (44 atoms, 32 k-points) on 16 vCPUs, summing to 86 min.", "r²SCAN DFPT permittivity and Born charges with their ground state (22 atoms, 32 k-points, further k-points of its own for the field's response): 35 s on 16 vCPUs (Intel Xeon).", "phonopy, phonon spectrum and thermal properties from given force constants (22 atoms): 32 s on 4 vCPUs (Intel Xeon).", "phonopy, phonon spectrum and thermal properties from given force constants (22 atoms): 84 s on 1 vCPU (Intel Xeon).", "phonopy, phonon density of states from given force constants (22 atoms): 32 s on 1 vCPU (Intel Xeon).", "phonopy, phonon dispersion from given force constants (22 atoms): 1 s on 1 vCPU (Intel Xeon).", "Together these used 23 vCPU-hours."]}}